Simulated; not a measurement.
{"formula": "Zn3Ga7", "space_group": "C2/m", "property": "optical response and colour of a metal", "method": {"name": "r²SCAN", "program": "dft", "known_error": "In our tests on 21 metals, its reflectance near 633 nm missed the measured one by 4 percentage points in the median, but by 19 to 28 in copper, TiN and AuAl₂, and in an earlier test by 38 in VN."}, "notes": ["The spectrum is that of independent particles, without local fields or spin–orbit coupling. The free electrons' damping isn't calculated, but taken as 0.1 eV. The transitions between bands are smeared by 0.1 eV, and their lifetimes, which would smooth peaks and dips, are left out.", "A reflectance is a flat surface's at normal incidence, and the colour is that of its mirror reflection in daylight. They and ε are means over polarisations. The film is free-standing and has that mean ε, and the sunlight is AM1.5G. The sphere is far smaller than the wavelength, and a value for a range is a mean over photon energy.", "The lowest plasmon is taken as the first energy at which ε₁ rises through zero with an ε₂ under 2, or under 5 if that zero is sharp. The strongest peak of energy loss can lie far higher. Over 8 eV ε₁ often grazes zero, so the plasmon can be many eV wide, and another zero could have counted. Its energy hasn't been tested against measurement."], "structure": {"cell": {"a": 14.97, "b": 4.026, "c": 5.647, "beta": 101.49}, "sites": [["Zn", "2a", 0, 0, 0], ["Zn", "4i", 0.2037, 0, 0.5992], ["Ga", "2c", 0, 0, 0.5], ["Ga", "4i", 0.201, 0, 0.1031], ["Ga", "4i", 0.3972, 0, 0.696], ["Ga", "4i", 0.4013, 0, 0.1996]], "relaxed_in": "r²SCAN", "starting_structure": "a calculated one from the Alexandria database"}, "values": {"unscreened_plasma_energy_of_free_electrons_eV": 10.67, "least_unscreened_plasma_energy_over_polarisations_eV": 10.34, "polarisation_of_plasmon_and_onset": "none, as they are those of the mean ε", "lowest_plasmon_eV": 13.63, "interband_onset_eV": null, "reflectance_percent": {"450 nm": 92, "550 nm": 93, "633 nm": 92, "650 nm": 92}, "permittivity_at_633_nm": {"ε1": -59, "ε2": 19}, "interband_ε2": {"0.5 eV": 180, "0.75 eV": 101, "1 eV": 87, "1.25 eV": 63, "1.5 eV": 39, "2 eV": 16, "3 eV": 5.0, "5 eV": 1.0}, "plasmonic_quality_−ε1/ε2_at_633_nm": 3.1, "colour_CIELAB": {"L*": 97, "a*": 0, "b*": 0, "C*": 0}, "sunlight_absorbed_by_an_opaque_piece_percent": 8, "daylight_through_a_10_nm_film_percent": 9, "width_of_hyperbolic_range_eV": 0.0, "absorption_of_a_small_sphere_in_water_um2_per_um3": {"400 to 700 nm": 2.1, "700 to 1350 nm": 0.62}, "mean_interband_ε2_from_800_to_2500_nm": 86}, "ground_state": {"method": "r²SCAN", "program": "dft", "energy_above_hull_meV_per_atom": 124, "magnetic_order": "none"}, "notes_on_the_results": {"notes": ["The free electrons' plasma energy is 10.67 eV (11.0 at 4° from c, 10.7 along b and 10.3 nearly perpendicular to the bc plane). With the transitions between bands, the lowest plasmon lies at 13.63 eV, where the mean ε₁ rises through zero and ε₂, with the free electrons' part, is 0.24.", "The mean ε₂ of the transitions between bands is already over 1 at 0.3 eV, the lowest energy that is looked at, so no onset is given. A clear window, in which it stays under 1 just above the plasmon, is looked for only where the plasmon lies under 5 eV.", "At 633 nm, depending on the polarisation, the reflectance runs from 92 to 94%, a contrast of 2 points.", "The absorption of a small sphere of it in water has no strong, clear peak between 0.5 and 5 eV, but rises to 23 μm² per μm³ by 5 eV. The sphere's plasmon needs ε₁ near −3.5 and a small ε₂."]}, "run_times": {"this_property": ["r²SCAN single point with independent-particle optics (10 atoms, 405 k-points, 117 bands, k·p interpolation between the k-points): 95 s on 16 vCPUs (AMD EPYC)."]}}